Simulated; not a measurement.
{"formula": "YH2Br", "space_group": "P-3m1", "property": "band gap", "method": {"name": "HSE06, without phonons or spin–orbit coupling, but for the values that name the coupling", "program": "dft", "known_error": "In our tests on 150 semiconductors to which it gave 1 to 4 eV, HSE06 missed the measured gap by 0.3 eV on average, and was up to about 1 eV too narrow in ionic ones."}, "values": {"band_gap_eV": 2.37, "gap_type": "indirect", "valence_top_at": "Γ", "conduction_bottom_at": "K", "least_direct_gap_eV": 2.69, "least_direct_gap_at": "Γ", "band_gap_with_spin_orbit_eV": 2.38}, "structure": {"cell": {"a": 3.742, "c": 10.302}, "sites": [["Y", "2d", "1/3", "2/3", 0.1553], ["H", "2c", 0, 0, 0.1365], ["H", "2d", "1/3", "2/3", 0.9401], ["Br", "2d", "1/3", "2/3", 0.6565]], "relaxed_in": "r²SCAN+rVV10", "starting_structure": "a calculated one from the Alexandria database"}, "ground_state": {"method": "r²SCAN+rVV10", "program": "dft", "energy_above_hull_meV_per_atom": 0, "band_gap_eV": 1.93, "magnetic_order": "none"}, "notes_on_the_results": {"notes": ["The gap with spin–orbit coupling is HSE06's, plus the 0.01 eV that the coupling adds to the gap in r²SCAN on this structure."]}, "run_times": {"this_property": ["HSE06 single point with band energies (8 atoms, 72 k-points, bands at 1 k-point): 7 s on 16 vCPUs (AMD EPYC).", "r²SCAN single point, 2 runs (8 atoms): 3 s (72 k-points) and 10 s (400 k-points) on 4 vCPUs (AMD EPYC).", "r²SCAN single point with band energies, 2 runs (8 atoms, 72 k-points): 4 s (bands at 28 k-points) and 7 s (bands at 77 k-points) on 4 vCPUs (Intel Xeon).", "r²SCAN+SOC single point with band energies (8 atoms, 72 k-points, with a search for the band edges over many further k-points): 6 s on 16 vCPUs (AMD EPYC).", "Together these used 5.1 vCPU-minutes.", "Of these, the runs added for a study of the band edges with spin–orbit coupling (methods run: r²SCAN, r²SCAN+SOC) used 3.2 vCPU-minutes.", "A calculation may also rest on runs that weren't added for it."]}}